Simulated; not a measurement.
{"formula": "Rb3Np3SnS8", "space_group": "R-3m", "property": "Bader charges", "method": {"name": "r²SCAN+rVV10, with Bader's analysis of the density", "program": "our DFT code", "known_error": "In our tests on over 100 crystals, our DFT code's and VASP's mean charges of an element differed by 0.01 e in the median, and by about 0.3 e at most, in perchlorates, where our DFT code's match a calculation with all the electrons."}, "notes": ["Sites are numbered by element in the order of the structure's list, and are given only where an element's atoms differ by 0.05 e or more.", "A Bader charge is not an oxidation state: in a salt it's usually smaller, and in an alloy it also counts how the atoms share the space.", "Our own script averages the atoms' charges, and gives any maximum of the density on a bond between two like atoms of a non-metal or metalloid to those atoms.", "The values leave out spin–orbit coupling.", "The remaining notes are on the crystal's structure and ground state.", "A partly filled 5f shell has several states in r²SCAN, and a calculation can end in one that is up to 0.1 eV per atom above the lowest, with another gap and another ranking of the magnetic orders.", "The ground state's moments on neptunium are the spins alone, without the orbital moments that spin–orbit coupling brings. The real moments on neptunium, and their order, may be quite different, or they may vanish.", "r²SCAN puts the filled 5f levels of neptunium too high and the empty ones too low, so the real gap may be much wider than r²SCAN's.", "r²SCAN+rVV10 can choose the wrong magnetic order, or give one to a crystal that really has none."], "caution": "The crystal's structure or ground state is in some doubt; see the notes after the results.", "structure": {"cell": {"a": 8.18, "c": 22.932}, "sites": [["Rb", "9d", 0.5, 0, 0.5], ["Np", "9e", 0.5, 0, 0], ["Sn", "3a", 0, 0, 0], ["S", "6c", 0, 0, 0.2681], ["S", "18h", 0.1701, 0.8299, 0.6045]], "relaxed_in": "r²SCAN+rVV10", "starting_structure": "a calculated one from the Alexandria database"}, "values": {"mean_charges_e": {"Rb": 0.81, "Np": 1.94, "Sn": 1.37, "S": -1.2}, "charges_of_unlike_sites_e": {"S1": -1.29, "S2": -1.18}, "mean_basin_volumes_Å3": {"Rb": 28.4, "Np": 20.7, "Sn": 18.2, "S": 32.7}}, "ground_state": {"method": "r²SCAN+rVV10", "program": "our DFT code", "energy_above_hull_meV_per_atom": 39, "magnetic_order": "antiferromagnetic", "kind_of_order_is_decided_in_this_method": false}, "notes_on_the_results": {"notes": ["The basins leave out 3% of the cell, where the density is under 0.001 electrons per bohr³.", "The remaining notes are on the crystal's structure and ground state.", "In its magnetic order, a distortion shifts atoms by up to 0.03 Å, which is averaged out in the structure that is given."]}, "run_times": {"this_property": ["Our DFT code, r²SCAN+rVV10 single point with Bader charges, with its SCF unconverged (60 atoms, 64 k-points, spin-polarised): 69 min on 16 vCPUs (Intel Xeon).", "Our DFT code, r²SCAN+rVV10 single point with Bader charges (60 atoms, 64 k-points, spin-polarised): 2.9 h on 32 vCPUs (Intel Xeon).", "Together these used 112 vCPU-hours."]}}